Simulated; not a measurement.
{"material": "I4/mmm Pt₂Si(101) on P6₃/mmc ScTe(10-10)", "family": "joints between two conductors", "design": {"substrate": "ScTe", "film": "Pt2Si", "fit": 1}, "method": "One abrupt interface between two stoichiometric slabs in vacuum, at 0 K, with the film strained to the substrate. Indices are on the axes of each space group's standard setting. Each crystal was relaxed beforehand in r²SCAN+rVV10 in VASP. The learned potential PET-MAD ranked its faces and endings, and with D3 chose the arrangement, and but for magnetic metals and some other magnets set the film's thinning and inner displacements and each slab's far face, which DFT holds as they are. r²SCAN+rVV10 in our DFT code (PAW, 480 eV, dipole correction) relaxed up to 6 Å on each side of the interface, and the same atoms of each slab alone, for up to three pairs of endings. The values are those of the pair with the highest work of separation less the cost of its two cuts, which is the potential's less what the bare slabs gain in DFT.", "check_against_measurements": {"summary": "The works were compared with published values for 30 pairs. The 6 pairs of solid elements, whose values rest on estimated surface energies, were 0.27 J/m² off (root mean square), but the 24 of a metal on a carbide, nitride or boride, mostly measured as liquid drops and then raised by 28% (the median by which the solid metals' calculated surface energies exceed their liquids' measured surface tensions), were 1.3 J/m² too high on average, and their differences hardly beat predicting none (1.15 against 1.26 J/m²). The work functions of 41 faces, nearly all of elements, were 0.31 eV off, and 0.11 eV too low on average. Works between other compounds, and the distance, are unchecked. About a fifth of the library was added after this comparison: most of its magnets, ordered alloys and semimetals, every crystal of over 24 atoms, and those with Pr, Nd or a noble gas.", "properties": {"work of separation": {"bar": "missed, with an error in a change of 1.18 J/m², against a bar of 0.45 and 1.44 for predicting no change", "least_change_taken_as_resolved": "1.45 J/m²"}, "contact potential": {"bar": "missed, with an error in a change of 0.41 eV, against a bar of 0.30 and 0.82 for predicting no change", "least_change_taken_as_resolved": "0.45 eV"}}}, "warnings": ["Nothing tests how far the two crystals would react in time, or whether this interface could be grown. Other faces, endings or oxygen contents can give very different values."], "caution": "Some of these results are doubtful; see the notes after them.", "substrate": {"formula": "ScTe", "space_group": "P6_3/mmc", "lattice_lengths_A": [4.122, 4.122, 13.718], "face": "(10-10)", "cells_in_the_ending": 1, "outer_planes_before_relaxing": "Te, Sc₂ at 1.2 Å, Te₂ at 2.4 Å", "on_the_relaxed_bare_face": "each element's outermost atom lies at a depth of 0.0 Å for Te and 1.3 Å for Sc", "bare_work_function_eV": 3.58}, "film": {"formula": "Pt2Si", "space_group": "I4/mmm", "lattice_lengths_A": [3.938, 3.938, 5.954], "face": "(101)", "cells_in_the_ending": 1, "outer_planes_before_relaxing": "Pt, Si at 0.8 Å, Pt at 1.6 Å", "on_the_relaxed_bare_face": "each element's outermost atom lies at a depth of 0.0 Å for Pt and 0.5 Å for Si", "note": "The lattice lengths are the unstrained crystal's, and the bare levels the strained film's.", "bare_work_function_eV": 5.04}, "fit": "4 cells of Pt₂Si(101) on 1 of ScTe(10-10), with [11-1] along [1-210], in 56.5 Å² and 80 atoms; the film is strained by +2.5% and −1.8% in the plane and −0.2% along its normal", "values": {"work_of_separation_J_per_m2": 1.27, "shortest_distance_across_A": 2.52, "contact_potential_eV": 1.46}, "standard_errors": {}, "definitions": {"work_of_separation_J_per_m2": "The energy to part the interface into two relaxed slabs, with the film still strained.", "shortest_distance_across_A": "The shortest distance between an atom of the substrate and one of the film.", "contact_potential_eV": "The film's work function less the substrate's, on the bare faces that join."}, "search": ["the learned potential PET-MAD, with D3's dispersion, relaxed 32 placings, and has a work of separation of 1.38 J/m² for this one", "ScTe ends, before relaxing and in one cell of its face, in Te, Sc₂ at 1.2 Å, Te₂ at 2.4 Å", "Pt₂Si ends, before relaxing and in one cell of its face, in Pt, Si at 0.8 Å, Pt at 1.6 Å"], "other_endings": [], "bonding": "shortest distance across 2.52 Å (Pt–Sc, the film's atom first); contacts within 1.17 times their covalent radii and 0.7 Å of both atoms' shortest: Pt–Sc 8.8 per nm² at 2.52–3.14 Å, Pt–Te 1.8 per nm² at 2.64 Å, Si–Sc 3.5 per nm² at 3.18–3.19 Å", "structure": {"cell_A": [[4.122, 0.0, 0.0], [0.0, 13.718, 0.0], [0.0, 0.0, 40.96]], "symbols": "Te Sc Sc Te Te Sc Sc Te Sc Sc Te Te Te Sc Sc Te Sc Sc Te Te Te Sc Sc Te Sc Sc Te Te Te Sc Sc Te Pt Si Pt Pt Si Pt Pt Si Pt Pt Si Pt Pt Si Pt Pt Si Pt Pt Si Pt Pt Si Pt Pt Si Pt Pt Si Pt Pt Si Pt Pt Si Pt Pt Si Pt Pt Si Pt Pt Si Pt Pt Si Pt", "substrate_atoms": 32, "positions_from_the_learned_potential_A": [[2.06, 10.29, 6.72], [4.12, 8.65, 8.07], [4.12, 11.93, 8.08], [2.06, 0.2, 8.72], [2.06, 6.67, 8.73], [4.12, 5.32, 10.27], [4.12, 1.54, 10.27], [4.12, 10.29, 10.34], [2.06, 8.37, 11.21], [2.06, 12.21, 11.2], [2.06, 3.43, 11.21], [4.12, 13.7, 12.54], [4.12, 6.88, 12.54], [2.06, 5.22, 13.65], [2.06, 1.64, 13.65], [2.06, 10.29, 13.65], [0.0, 8.5, 14.84], [0.0, 12.08, 14.84], [0.0, 3.43, 14.84], [2.06, 0.02, 15.99], [2.06, 6.72, 16.16], [0.0, 5.58, 18.17], [4.12, 1.63, 17.2], [4.12, 10.44, 17.23], [2.06, 8.64, 18.22], [2.05, 12.26, 18.33], [2.06, 3.4, 18.11], [4.11, 13.71, 19.84], [4.12, 7.92, 20.05], [2.06, 6.53, 21.75], [2.05, 2.02, 20.76], [4.11, 4.22, 20.82], [2.24, 13.29, 34.24], [0.18, 0.7, 33.78], [2.24, 1.87, 32.82], [0.17, 0.75, 31.24], [2.21, 1.89, 30.42], [2.2, 13.31, 29.62], [2.09, 1.83, 27.97], [2.09, 13.25, 27.15], [0.01, 0.66, 26.33], [2.06, 13.25, 24.74], [2.07, 11.05, 23.74], [2.06, 1.82, 23.29], [0.18, 3.0, 34.24], [2.24, 4.13, 33.78], [0.18, 5.3, 32.82], [2.23, 4.18, 31.24], [0.15, 5.32, 30.42], [0.14, 3.02, 29.62], [0.03, 5.26, 27.97], [0.03, 2.95, 27.18], [2.08, 4.09, 26.41], [0.0, 2.99, 24.78], [0.0, 0.71, 23.78], [0.0, 5.3, 23.24], [2.24, 6.43, 34.24], [0.18, 7.56, 33.78], [2.24, 8.73, 32.82], [0.17, 7.61, 31.24], [2.21, 8.74, 30.42], [2.2, 6.45, 29.62], [2.09, 8.69, 27.97], [2.09, 6.4, 27.19], [0.02, 7.53, 26.34], [2.07, 6.34, 24.79], [2.07, 4.08, 23.92], [2.06, 8.69, 23.37], [0.18, 9.86, 34.24], [2.24, 10.99, 33.78], [0.18, 12.16, 32.82], [2.23, 11.04, 31.24], [0.15, 12.17, 30.42], [0.14, 9.88, 29.62], [0.03, 12.12, 27.97], [0.03, 9.83, 27.16], [2.08, 10.95, 26.34], [0.01, 9.89, 24.74], [0.0, 7.61, 23.81], [0.0, 12.16, 23.23]], "relaxed_positions_A": [[2.06, 10.29, 6.72], [4.12, 8.65, 8.07], [4.12, 11.93, 8.08], [2.06, 0.2, 8.72], [2.06, 6.67, 8.73], [4.12, 5.32, 10.27], [4.12, 1.54, 10.27], [4.12, 10.29, 10.34], [2.06, 8.37, 11.21], [2.06, 12.21, 11.2], [2.06, 3.43, 11.21], [4.12, 13.7, 12.54], [4.12, 6.88, 12.54], [2.06, 5.22, 13.65], [2.06, 1.64, 13.65], [2.06, 10.29, 13.65], [0.0, 8.5, 14.84], [0.0, 12.08, 14.84], [0.0, 3.43, 14.84], [2.06, 0.01, 16.0], [2.06, 6.7, 16.18], [-0.0, 5.58, 18.22], [4.12, 1.65, 17.16], [4.12, 10.42, 17.21], [2.06, 8.6, 18.27], [2.06, 12.24, 18.37], [2.06, 3.4, 18.12], [4.12, 13.76, 19.8], [4.12, 8.0, 20.11], [2.06, 6.51, 21.66], [2.06, 2.03, 20.79], [4.12, 4.23, 20.85], [2.25, 13.27, 34.26], [0.19, 0.68, 33.79], [2.25, 1.85, 32.83], [0.18, 0.73, 31.26], [2.22, 1.87, 30.43], [2.21, 13.29, 29.63], [2.1, 1.81, 27.99], [2.09, 13.22, 27.17], [0.02, 0.64, 26.34], [2.06, 13.25, 24.76], [2.06, 11.01, 23.81], [2.06, 1.82, 23.3], [0.19, 2.98, 34.26], [2.25, 4.11, 33.79], [0.19, 5.28, 32.83], [2.24, 4.16, 31.26], [0.16, 5.29, 30.43], [0.15, 3.0, 29.63], [0.04, 5.24, 27.99], [0.03, 2.94, 27.19], [2.08, 4.08, 26.41], [-0.0, 2.97, 24.81], [-0.0, 0.7, 23.81], [-0.0, 5.29, 23.26], [2.25, 6.41, 34.26], [0.19, 7.54, 33.79], [2.25, 8.71, 32.83], [0.18, 7.59, 31.26], [2.22, 8.72, 30.43], [2.21, 6.43, 29.63], [2.1, 8.67, 27.99], [2.09, 6.38, 27.2], [0.02, 7.51, 26.35], [2.06, 6.35, 24.8], [2.06, 4.09, 23.92], [2.06, 8.66, 23.34], [0.19, 9.84, 34.26], [2.25, 10.97, 33.79], [0.19, 12.14, 32.83], [2.24, 11.02, 31.26], [0.16, 12.15, 30.43], [0.15, 9.86, 29.63], [0.04, 12.1, 27.99], [0.03, 9.81, 27.16], [2.08, 10.94, 26.35], [0.0, 9.85, 24.76], [0.0, 7.59, 23.84], [-0.0, 12.13, 23.29]], "largest_force_eV_per_A": 0.015}, "notes_on_the_results": {"warnings": ["The joined cell has rearranged, moving an atom of Sc in ScTe by 1.5 Å, and another search could end elsewhere."]}, "run_times": ["structure search with the learned potential PET-MAD and D3 (80 atoms): 198 s on 16 vCPUs (AMD EPYC).", "r²SCAN+rVV10 relaxation of a slab in our DFT code, 3 runs (32 to 80 atoms): 40 to 127 s each on 16 vCPUs (AMD EPYC, Intel Xeon).", "r²SCAN+rVV10 single point of a slab in our DFT code, 3 runs (32 to 80 atoms): 20 to 87 s each on 16 vCPUs (AMD EPYC)."]}